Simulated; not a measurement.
{"formula": "Sr2RhSbO6", "space_group": "P2_1/c", "property": "point defect", "of": {"defect": "Li on Sr's site"}, "method": {"name": "r²SCAN supercell at one k-point, searched from several starting structures in PBEsol, corrected for its size, and set against HSE06's band edges", "program": "VASP 6.6.1, with our DFT code for the band edges and the permittivity, and pydefect 0.10.1 for the correction", "known_error": "Twenty-four acceptors' levels were 0.26 eV from measured ones on average, and mostly too deep; formation energies were 0.5 eV off for Schottky and Frenkel pairs, nearly all in halides, and a like calculation of neutral oxygen vacancies was 0.8 eV off."}, "notes": ["Charges from +1 to −1 were calculated, in a supercell of 80 atoms whose images lie 11.2 Å apart. There, at one mean-value k-point, away from Γ, VASP relaxed eight defect structures with PBEsol, and then, with r²SCAN, the best at each charge that the defect held. A relaxation stops, often at its first step in the second functional, once it is predicted to gain under 4 meV more in the first or 8 meV in the second, and that gain is counted. One that runs out of steps may have up to 50 meV left. The size correction (after Kumagai and Oba) uses a static permittivity of 14.4 to 15.7 by axis.", "This method can miss carriers that trap themselves on low-spin Co in its oxides, so it may miss one on Rh here, and a shallow level may in truth be deep.", "O₂ is taken as no richer than at 1000 K and 1 bar, and all else is at 0 K.", "Only the nearest neighbours are listed, so longer bonds may be left out."], "caution": "The crystal's structure or ground state is in some doubt; see the notes after the results.", "structure": {"cell": {"a": 5.649, "b": 5.61, "c": 9.743, "beta": 125.35}, "sites": [["Sr", "4e", 0.2438, 0.0292, 0.7491], ["Rh", "2a", 0, 0, 0], ["Sb", "2d", 0.5, 0, 0.5], ["O", "4e", 0.1867, 0.2125, 0.464], ["O", "4e", 0.253, 0.7211, 0.464], ["O", "4e", 0.3238, 0.0086, 0.255]], "relaxed_in": "r²SCAN", "starting_structure": "a calculated one from the Alexandria database"}, "values": {"host_band_gap_eV": 2.03, "stable_charges": [0, -1], "transition_levels": [{"charges": "0/-1", "above_valence_band_eV": 0.12, "below_conduction_band_eV": 1.91, "kind": "shallow acceptor"}], "formation_energy_with_fermi_level_at_valence_band_top_eV": {"0": 3.07, "-1": 3.19}, "formation_energy_with_fermi_level_in_mid_gap_eV": 2.17, "growth_for_these_energies": {"favours_the_defect": "most", "chemical_potentials_from_elements_at_0_K_eV": {"Li": -2.88, "Sr": -4.79}, "in_equilibrium_with": ["the phases into which the crystal would decompose, in its place", "solid SrRh₂O₄ (structure by analogy)", "solid Sr₆Sb₂O₁₁ (structure by analogy)", "solid Sr₂Sb₂O₇ from the Materials Project", "solid Sr₆Rh₅O₁₅ from the Materials Project", "solid LiSr₃SbO₆ from the Materials Project"]}}, "ground_state": {"method": "r²SCAN", "program": "our DFT code", "energy_above_hull_meV_per_atom": 19, "magnetic_order": "none"}, "notes_on_the_results": {"notes": ["Aligned by the mean electrostatic potential, HSE06's valence-band top lies 1.05 eV below r²SCAN's, and its conduction-band bottom 0.19 eV above r²SCAN's, whose gap is 0.79 eV with the supercell's settings. These values leave out spin–orbit coupling, which narrows the ground state's gap by 0.04 eV. Unless it is said below, a deep level stays put while those edges move, so its depth changes by that edge's shift.", "The level (0/−1) is shallow: no deeper state of its hole was found by a search that began in PBEsol, and a hydrogen-like model with a calculated band mass of 2 free-electron masses binds it by roughly 0.12 eV.", "At a charge of −1, it has 4 O at 2.17 to 2.76 Å, where Sr had 8 O at 2.47 to 2.80 Å (of which 4 O are now 3.01 to 3.21 Å away), and lies 0.4 Å off the site.", "These energies put the crystal 19 meV per atom above its competing phases of other formulas, which is within the functional's error, so it is taken as level with them, which narrows the chemical potentials' range or fixes them.", "The remaining notes are on the crystal's structure and ground state.", "In our tests on compounds of Rh, Ir, Pd, Pt or Au with oxygen or a halogen, so narrow a gap in r²SCAN was typically 45 to 65% narrower than HSE06's, which may itself be too wide."]}, "run_times": {"this_property": ["Our DFT code, r²SCAN single point (20 atoms, 36 k-points): 11 s on 4 vCPUs (Intel Xeon).", "Our DFT code, HSE06 single point with band energies (20 atoms, 75 k-points, bands at 1 k-point): 3.1 min on 16 vCPUs (Intel Xeon).", "Our DFT code, r²SCAN single point with band energies (20 atoms, 80 k-points, bands at 4 k-points): 16 s on 4 vCPUs (Intel Xeon).", "Our DFT code, r²SCAN DFPT Γ-point phonons, permittivity and Born charges with their ground state (20 atoms, 96 k-points, further k-points of its own for the field's response): 2.6 min on 16 vCPUs (Intel Xeon).", "pydefect, finite-size charge corrections, 8 runs: 2 to 3 s each on 4 vCPUs (AMD EPYC), summing to 20 s.", "Its runs, timed or not, include those on the perfect crystal, and any on an element, but not those behind its hull of competing phases."]}}